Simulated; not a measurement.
{"film": "amorphous In₂O₃", "defect": "an oxygen vacancy", "method": "Plane-wave PAW DFT in VASP 6.6.1, with the potentials In_d, Ga_d_GW, Zn, O and H, at 450 eV, in a periodic amorphous cell of about 72 metal atoms, made self-consistent at the one k-point (¼, ¼, ¼). Each run begins with a rough one in PBEsol, which in a charged cell gives a BRMIX warning, as it starts from neutral atoms. Every run is a single point at a structure that r²SCAN relaxed in our DFT code, in a cell that a learned potential had quenched. A defect's structure is a minimum from a search about one site. It needn't be the lowest there, nor its charge the stable one. The cell has one defect for about 100 O, and a uniform background cancels any charge. Its O are matched to the perfect film's by the least movement, which also names any vacant site, and a distance from the defect is from the nearest of that site and its H. The O K edge is the absorption of X-rays by one O's 1s electron, in the dipole approximation, as the mean of three polarisations. The cell is made self-consistent, without spin, with a whole 1s electron or half of one taken from that O and from the cell, in the meta-GGA r²SCAN or LAK. With that density held, the empty levels are found at four special k-points. A line's energy is its level, plus the cost in total energy of the whole hole in the same functional, plus one constant for each method, which puts crystalline ZnO's highest peak at 537.6 eV, the median of seven published spectra, which span 1.1 eV. Lines are Gaussians, 1 eV wide at half height, and there are no vibrations or excitations of a second electron. Everything is for 528 to 548 eV. The edge is where the cross-section first reaches 0.25 Mb, the mean energy is weighted by it, and a peak is a maximum that stands out by 3% of the highest. An initial-state shift is the depth of r²SCAN's 1s level with no hole, less the mean in the perfect cell. For that, the levels of the half of the atoms that lie furthest from the defect are aligned with the perfect cell's. The O is the hydroxyl's, or at a vacancy the one within 4 Å whose level the vacancy changes most, up or down. It's compared with the O at the same site of the perfect film. A film's spectrum would be the mean over all its O. The initial-state shifts aren't corrected for the charged defect's periodic images or background. In, Ga and Zn count as bonded to O within 2.65, 2.35 and 2.5 Å, and to H within 2.45, 2.2 and 2.25, and H to O within 1.3.", "film's_making": "The film is modelled by 7 cubic, periodic and stoichiometric cells of 180 atoms, with no surface and no hydrogen of their own. A learned potential cooled each from a melt, at 30 K/ps from 1,900 to 700 K, at no pressure. Most compositions were cooled more slowly, but those like this one then tend to crystallise. 5 more of this film's cells were dropped for beginning to crystallise. r²SCAN relaxed the cells to zero pressure, though a cube keeps a shear stress of about 1 GPa, and aged them: it put a vacancy (neutral, and +2) or a proton at each O, or a hydride beside each metal atom, relaxed, undid that and relaxed again, and kept any form that was over 0.04 eV lower with no O–O or metal–metal bond. A wider search can still find lower ones. A sputtered or ALD film isn't made so, and its structure may differ.", "known_errors": "At three sites in r²SCAN with a whole hole, a 3×3×3 mesh in place of the four k-points changed the cross-section by 1% on average, and moved the edge and peaks by at most 0.1 eV, though a faint peak can come or go. No larger cell was tried, and no second code has repeated a spectrum.", "lab_check": "Six measured peaks of crystalline β-Ga₂O₃, In₂O₃ and Mg(OH)₂ were compared with our nearest ones. On the scale that we had fixed beforehand, from the highest peaks of ZnO and MgO, r²SCAN's with a whole hole were 1.0 eV off on average, or 30% of the peaks' spacing, which misses our bar of 15%. That matched different peaks of MgO, so after seeing the spectra we set the scale here on ZnO alone. On it the miss is 0.5 eV (15%) with a whole hole in either functional, which is no fresh test. Half a hole does as well on the oxides, but gives no separate first peak in the hydroxide. The heights weren't checked, and we found no measured spectrum of a film like these or of a defect.", "series": "O K edges: oxygen vacancies in amorphous In₂O₃", "cell": {"name": "cell 4, site 116", "atoms_with_no_defect": "In72 O108", "side_Å": 13.44, "film's_density_g/cm³": 6.77}, "charge": "+2", "metals_about_the_vacant_site_in_the_perfect_film": "In4", "atoms_within_4_Å_of_the_defect_or_described_below,_by_their_numbers_in_this_cell,_xyz_in_Å": "the vacant site: 0.00 0.00 0.00; O 130: 0.39 -0.63 1.71; In 39: -1.46 -0.08 -1.56; In 51: 1.92 -0.97 0.28; In 54: -1.53 0.44 1.64; O 132: 0.33 0.57 -2.32; O 77: 2.33 1.07 -0.12; O 116: -2.37 1.20 -0.21; In 49: 1.09 2.35 0.89; O 102: -2.36 -1.48 0.48; O 109: 0.57 -2.90 -0.16; O 93: -0.04 2.98 -0.84; O 125: -0.62 2.38 2.10; O 101: 2.62 -1.62 -1.58; In 19: -1.51 -3.11 -0.66; O 173: -1.60 -1.98 -2.43; O 159: 1.71 1.55 2.80; In 52: 1.00 -0.38 3.70; In 14: 1.76 -0.42 -3.43; O 129: -1.98 -0.80 3.26", "about_this_form": ["This form is a minimum in r²SCAN, but not in HSE06. Relaxing it in HSE06 in our DFT code led to another structure, with a move of 1.0 Å and a formation energy about 0.3 eV lower. All values here, HSE06's included, are at r²SCAN's structure.", "The film doesn't go back once this defect is undone, so its changes include a lasting rearrangement."], "O": "atom 116", "is": "the most changed O within 4 Å", "neighbours_(and_how_many_O_each_metal_has)": "In at 2.07 Å (5 O), In at 2.17 Å (6 O), In at 2.24 Å (6 O)", "from_the_defect_Å": 2.66, "in_the_perfect_film": "In at 2.07 Å (6 O), In at 2.10 Å (6 O), In at 2.17 Å (6 O)", "moved_from_there_Å": 0.43, "initial-state_shift_in_r²SCAN_eV": 0.35, "of_which_the_change_from_the_perfect_film_eV": 1.07, "absorption_in_the_perfect_film": {"cross-section_in_Mb_at_every_0.5_eV_from_528_eV": {"r²SCAN, whole hole": "0.00 0.00 0.00 0.02 0.04 0.10 0.19 0.32 0.48 0.70 0.86 0.80 0.65 0.54 0.55 0.57 0.60 0.68 0.78 0.89 0.92 0.85 0.77 0.67 0.60 0.55 0.50 0.44 0.39 0.36 0.31 0.27 0.26 0.28 0.30 0.29 0.27 0.27 0.30 0.35 0.39", "r²SCAN, half a hole": "0.00 0.00 0.02 0.04 0.08 0.15 0.23 0.33 0.51 0.75 0.84 0.79 0.71 0.63 0.59 0.61 0.67 0.74 0.88 1.00 1.03 1.04 0.97 0.88 0.82 0.76 0.67 0.59 0.53 0.45 0.38 0.33 0.33 0.36 0.35 0.32 0.30 0.32 0.36 0.41 0.42", "LAK, whole hole": "0.00 0.00 0.00 0.02 0.05 0.10 0.19 0.30 0.46 0.66 0.81 0.77 0.64 0.57 0.57 0.57 0.59 0.67 0.75 0.86 0.89 0.82 0.74 0.65 0.59 0.53 0.49 0.43 0.38 0.35 0.30 0.27 0.26 0.28 0.30 0.28 0.27 0.27 0.30 0.35 0.38"}, "peaks_in_eV_(and_Mb)": {"r²SCAN, whole hole": "533.1 (0.86), 537.8 (0.93), 545.0 (0.30)", "r²SCAN, half a hole": "533.0 (0.84), 538.4 (1.04), 544.6 (0.36)", "LAK, whole hole": "533.1 (0.82), 537.8 (0.89), 545.0 (0.30)"}, "edge_eV": {"r²SCAN, whole hole": 531.26, "r²SCAN, half a hole": 531.13, "LAK, whole hole": 531.28}, "mean_energy_eV": {"r²SCAN, whole hole": 538.23, "r²SCAN, half a hole": 538.42, "LAK, whole hole": 538.25}}, "absorption_with_the_defect": {"cross-section_in_Mb_at_every_0.5_eV_from_528_eV": {"r²SCAN, whole hole": "0.00 0.00 0.00 0.02 0.11 0.21 0.31 0.48 0.69 0.87 1.00 0.96 0.70 0.50 0.47 0.52 0.51 0.48 0.52 0.57 0.64 0.75 0.65 0.49 0.46 0.50 0.53 0.48 0.38 0.34 0.35 0.35 0.33 0.31 0.32 0.36 0.39 0.39 0.38 0.39 0.44", "r²SCAN, half a hole": "0.00 0.00 0.01 0.06 0.15 0.26 0.40 0.56 0.72 0.92 1.14 1.10 0.80 0.64 0.65 0.65 0.59 0.60 0.64 0.67 0.82 0.84 0.70 0.59 0.59 0.65 0.66 0.54 0.45 0.43 0.42 0.40 0.37 0.37 0.40 0.42 0.42 0.41 0.41 0.45 0.47", "LAK, whole hole": "0.00 0.00 0.00 0.04 0.13 0.22 0.30 0.47 0.66 0.82 0.96 0.94 0.69 0.50 0.48 0.52 0.51 0.46 0.49 0.54 0.60 0.72 0.64 0.48 0.44 0.48 0.51 0.47 0.38 0.34 0.34 0.34 0.32 0.30 0.31 0.35 0.39 0.39 0.38 0.40 0.44"}, "peaks_in_eV_(and_Mb)": {"r²SCAN, whole hole": "533.2 (1.02), 535.7 (0.53), 538.5 (0.75), 540.9 (0.53)", "r²SCAN, half a hole": "533.2 (1.17), 535.2 (0.66), 538.3 (0.86), 540.8 (0.68)", "LAK, whole hole": "533.2 (0.98), 535.7 (0.53), 538.6 (0.72), 541.0 (0.51)"}, "edge_eV": {"r²SCAN, whole hole": 530.71, "r²SCAN, half a hole": 530.44, "LAK, whole hole": 530.71}, "mean_energy_eV": {"r²SCAN, whole hole": 538.15, "r²SCAN, half a hole": 538.11, "LAK, whole hole": 538.16}}, "change_from_the_perfect_film_eV": {"edge": {"r²SCAN, whole hole": -0.55, "r²SCAN, half a hole": -0.68, "LAK, whole hole": -0.57}, "mean energy": {"r²SCAN, whole hole": -0.07, "r²SCAN, half a hole": -0.31, "LAK, whole hole": -0.09}}, "run_times": ["r²SCAN ground state, with core levels and field gradients, in VASP, 2 runs (179 to 180 atoms): 718 to 721 s each on 16 vCPUs (AMD EPYC).", "r²SCAN single point with a core hole, and its absorption at that density, in VASP, 2 runs (179 to 180 atoms): 1,714 to 2,112 s each on 16 vCPUs (AMD EPYC, Intel Xeon).", "r²SCAN single point with half a core hole, and its absorption at that density, in VASP, 2 runs (179 to 180 atoms): 1,248 to 2,621 s each on 16 vCPUs (AMD EPYC, Intel Xeon).", "LAK single point with a core hole, and its absorption at that density, in VASP, 2 runs (179 to 180 atoms): 1,838 to 1,885 s each on 16 vCPUs (AMD EPYC, Intel Xeon).", "LAK ground state, with core levels and field gradients, in VASP, 2 runs (179 to 180 atoms): 908 to 1,116 s each on 16 vCPUs (AMD EPYC, Intel Xeon)."]}